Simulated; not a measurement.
{"formula": "HfFeIrAl", "space_group": "F-43m", "property": "effective masses", "method": {"name": "r²SCAN without spin–orbit coupling or phonons, as the bare bands' conductivity masses, averaged over each edge's carriers at 300 K", "program": "The DFT code and BoltzTraP2 26.3.1", "known_error": "We have no test on the edges of a gap that may lie between d levels, whose masses depend strongly on the functional."}, "notes": ["The distance to the next band is the least at one k-point, among the states within 0.1 eV of the edge.", "Spin–orbit coupling on its heavy atoms can change the masses markedly.", "Spin–orbit coupling splits a degenerate valence top, and in our tests on nine cubic crystals made the holes' density-of-states mass 1.8 times lighter.", "Coordinates of k are in the reciprocal axes of the conventional cell.", "The remaining notes are on the crystal's structure and ground state.", "r²SCAN puts the magnetic metals Cr, Fe and Co too low in energy beside many of their compounds, so one that has been made can seem unstable, most of all where that element is among its competing phases.", "In an intermetallic compound, boride, carbide or silicide of a transition metal, the gap in r²SCAN can be too wide as well as too narrow."], "caution": "Some of these results are doubtful; see the notes after them.", "values": {"electron_mass_mₑ": 0.65, "electron_density_of_states_mass_mₑ": 4.2, "effective_density_of_conduction_states_at_300_K_per_cm3": 2.1e+20, "conduction_bottom_at": "X", "distance_to_the_next_conduction_band_eV": 0.0, "hole_mass_mₑ": 0.34, "hole_density_of_states_mass_mₑ": 0.82, "effective_density_of_valence_states_at_300_K_per_cm3": 1.9e+19, "valence_top_at": "Γ", "distance_to_the_next_valence_band_eV": 0.0}, "structure": {"cell": {"a": 6.146}, "sites": [["Hf", "4a", 0, 0, 0], ["Fe", "4c", 0.25, 0.25, 0.25], ["Ir", "4d", 0.75, 0.75, 0.75], ["Al", "4b", 0.5, 0.5, 0.5]], "relaxed_in": "r²SCAN", "starting_structure": "a calculated one from the Open Quantum Materials Database"}, "ground_state": {"method": "r²SCAN", "program": "dft", "energy_above_hull_meV_per_atom": 50, "magnetic_order": "none"}, "notes_on_the_results": {"notes": ["Three bands meet at the valence top.", "HSE06 puts the conduction bottom near k = (0.67, 0, 0), so the electrons' masses may differ from these.", "The gap of these bands, 0.51 eV, is well under HSE06's with spin–orbit coupling, 1.40, but HSE06 can overstate the gaps of such compounds, so either may be the nearer."]}, "run_times": {"this_property": ["r²SCAN single point with band energies, 6 runs (4 atoms, 7×7×7 k-mesh): from 6 s (bands at 45 k-points) to 11 s (bands at 244 k-points) on 4 vCPUs (AMD EPYC), summing to 53 s.", "BoltzTraP2, band interpolation and Boltzmann transport (4 atoms, 5 bands, 691 irreducible k-points): 40 s on 4 vCPUs (AMD EPYC).", "Together these used 6.2 vCPU-minutes."]}}